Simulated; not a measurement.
{"material": "amorphous Y₂Zr₂O₇ on monolayer WSe₂", "family": "amorphous insulators on monolayer channels", "design": {"channel": "WSe2", "host": "Zr", "guest": "Y", "share": 0.5, "nitrogen": 0}, "what": "one periodic stack of amorphous Y₂Zr₂O₇ and monolayer WSe₂, with two interfaces", "formula": "W12Y22Zr22H8O81Se24", "method": "A stack is periodic, with one perfect trigonal prismatic sheet of 12 formula units between the two faces of a film of the insulator. The film was melted and quenched alone by the learned potential PET-MAD, with every mass set to 25 u, and four hydrogens on each face, which extra anions balance (two H₂O in an oxide). Restraints kept it within 21 Å, the anions apart, and each hydrogen on an anion near its face. That potential, with D3's dispersion, laid the sheet on the film and set the stack's height. Then r²SCAN+rVV10 relaxed its atoms for up to about eight steps at Γ, and r²SCAN at one other k-point lined up the sheet and the film's middle by the potentials at their atoms. The insulator's edges are medians over 6 cells of the glass alone, which PET-MAD quenched and r²SCAN relaxed. They are from PBE0 with 1/ε∞ of exact exchange, in one snapshot of PET-MAD's zero-point and 300 K vibrations. The sheet is cut from the 2H crystal, as r²SCAN+rVV10 relaxes that. Its edges are the free sheet's in HSE06, each moved as spin–orbit coupling moves r²SCAN's. The code is our DFT code, but for the crystal, the spin–orbit shifts and the glass's ε∞, which are VASP's.", "check_against_measurements": {"summary": "This method failed its check, against 20 barriers for holes by photoemission on MoS₂ and WS₂ of one or more layers. A change of insulator was 1.31 eV off (root mean square), where 0.5 was allowed and predicting no change gives 1.28. The values were 1.0 eV off, and the worst, one each of TiO₂ and ZnO, 2.5 eV. Three changes of channel on silica were 0.95 eV off, against 0.57. Six conduction edges by internal photoemission were from 0.4 eV too low to 1.4 eV too high. These figures are from before hydrogen was tethered to the anions in the melt. The channel's gap, which the barrier for electrons subtracts, is unchecked, as are the density, the permittivity and the bonds.", "properties": {}}, "caveats": ["The barriers rest on the dipoles of the film's faces, which the potential and the assumed amount of hydrogen set, and the standard errors leave that out. The potential feels no long-range field, and nothing keeps a film unpolarised. So a stack's barriers are for the film's middle, between faces whose own can differ by 2 eV. An insulator that is grown on a sheet may meet it quite differently, and its screening of the sheet's gap isn't included.", "A stack has a gap if r²SCAN gives it over 0.3 eV at its one k-point. The others are averaged in, and the mean is unsound if they are the majority.", "By our own rule, a cell is partly crystallised if its cations' strongest Bragg peak is over half a perfect crystal's. Glassy ones have 0.15 to 0.4 of it, and some lie between.", "The hybrid's gaps of these glasses can miss those of real films by about 2 eV either way. Silica's is 9.9 eV against a measured 8.9 (Afanas'ev and Stesmans, 2000).", "The quick quench leaves defects in some films, such as molecules of water, or silicon with under four anions."], "this_stack": {"electron_barrier_ev": 1.958, "hole_barrier_ev": 2.007, "r2scan_gap_at_one_k_point_ev": 2.267}, "mean_of_all_stacks": {"electron_barrier_ev": 1.935, "hole_barrier_ev": 2.029, "percent_with_a_gap": 100.0}, "partly_crystallised": false, "strongest_bragg_peak_of_the_cations": 0.3, "closest_pair_across_without_hydrogen": {"atoms": "Se–O", "angstrom": 2.99}, "hydrogens_on_no_anion": 0, "oxygens_with_two_or_more_hydrogens": 0, "quench_ps": 13.8, "structure_from_learned_potential": {"lattice_angstrom": [[11.424, 0.0, 0.0], [-5.712, 9.894, 0.0], [0.0, 0.0, 24.195]], "sites_fractional": [["W", 0.1609, 0.6729, 0.0692], ["Se", 0.8286, 0.3399, 0.9995], ["Se", 0.8261, 0.3375, 0.136], ["W", 0.3266, 0.0053, 0.0685], ["Se", 0.9946, 0.673, 0.0], ["Se", 0.9923, 0.6727, 0.1372], ["W", 0.1609, 0.172, 0.0691], ["Se", 0.8279, 0.8394, 0.9988], ["Se", 0.8262, 0.8395, 0.1357], ["W", 0.3276, 0.5073, 0.0694], ["Se", 0.9964, 0.1733, 0.0001], ["Se", 0.9928, 0.1714, 0.1369], ["W", 0.4935, 0.839, 0.0681], ["Se", 0.1615, 0.5069, 0.0001], ["Se", 0.1601, 0.506, 0.1383], ["W", 0.4939, 0.3388, 0.0682], ["Se", 0.1611, 0.0066, 0.9997], ["Se", 0.1602, 0.0052, 0.1374], ["W", 0.66, 0.6732, 0.0674], ["Se", 0.3276, 0.3401, 0.0011], ["Se", 0.3279, 0.3393, 0.1375], ["W", 0.8269, 0.0058, 0.0674], ["Se", 0.4923, 0.6718, 0.9993], ["Se", 0.4953, 0.6741, 0.1374], ["W", 0.66, 0.1718, 0.0674], ["Se", 0.3263, 0.8386, 0.9996], ["Se", 0.3281, 0.8399, 0.1373], ["W", 0.827, 0.506, 0.0679], ["Se", 0.4926, 0.172, 0.9995], ["Se", 0.4947, 0.1723, 0.1364], ["W", 0.994, 0.8399, 0.0681], ["Se", 0.6605, 0.5053, 0.999], ["Se", 0.659, 0.5067, 0.1355], ["W", 0.9951, 0.3398, 0.0685], ["Se", 0.66, 0.0053, 0.9986], ["Se", 0.6608, 0.0062, 0.1364], ["O", 0.4902, 0.8721, 0.7269], ["O", 0.4776, 0.9438, 0.8388], ["O", 0.03, 0.0547, 0.8028], ["O", 0.054, 0.6864, 0.4251], ["O", 0.9762, 0.8381, 0.349], ["O", 0.4054, 0.23, 0.483], ["O", 0.3251, 0.4748, 0.6559], ["Y", 0.6421, 0.4854, 0.6808], ["Y", 0.9773, 0.0925, 0.7141], ["O", 0.6863, 0.4653, 0.8451], ["Zr", 0.0157, 0.8524, 0.4302], ["O", 0.3219, 0.4943, 0.2852], ["O", 0.4893, 0.3709, 0.7481], ["O", 0.8524, 0.2649, 0.5579], ["Zr", 0.3493, 0.031, 0.4609], ["O", 0.7801, 0.9034, 0.708], ["Y", 0.5188, 0.2597, 0.8176], ["Y", 0.525, 0.0664, 0.6958], ["O", 0.1397, 0.0124, 0.486], ["O", 0.1103, 0.3632, 0.7801], ["O", 0.6195, 0.6569, 0.6413], ["Zr", 0.8763, 0.4019, 0.6174], ["O", 0.4423, 0.5244, 0.3959], ["O", 0.4586, 0.8572, 0.3099], ["Zr", 0.4668, 0.238, 0.5657], ["O", 0.4239, 0.1068, 0.6307], ["O", 0.8031, 0.7396, 0.431], ["O", 0.2744, 0.6395, 0.3702], ["O", 0.9691, 0.76, 0.5208], ["Y", 0.2182, 0.2393, 0.47], ["Zr", 0.8683, 0.587, 0.8213], ["Y", 0.7763, 0.8005, 0.7833], ["O", 0.6592, 0.8802, 0.8293], ["Y", 0.0026, 0.7132, 0.6842], ["Y", 0.3489, 0.3392, 0.3311], ["Y", 0.6421, 0.5348, 0.4058], ["O", 0.2967, 0.6424, 0.8408], ["O", 0.7793, 0.4693, 0.2483], ["O", 0.2889, 0.8707, 0.5129], ["Zr", 0.483, 0.5749, 0.5753], ["O", 0.8625, 0.155, 0.8848], ["Zr", 0.1198, 0.7146, 0.543], ["Y", 0.8988, 0.677, 0.2864], ["O", 0.2108, 0.215, 0.6974], ["O", 0.6085, 0.1137, 0.2828], ["O", 0.1006, 0.884, 0.616], ["Zr", 0.0522, 0.3901, 0.5174], ["Zr", 0.2239, 0.5836, 0.6536], ["O", 0.4988, 0.7255, 0.5123], ["Zr", 0.5897, 0.8013, 0.6763], ["O", 0.217, 0.9569, 0.3977], ["O", 0.2504, 0.1453, 0.5811], ["Zr", 0.8148, 0.8741, 0.3511], ["O", 0.6445, 0.1808, 0.7717], ["O", 0.4185, 0.7136, 0.6171], ["O", 0.8525, 0.8523, 0.2624], ["Y", 0.1919, 0.2908, 0.6089], ["Zr", 0.6972, 0.079, 0.8373], ["O", 0.1918, 0.5978, 0.512], ["O", 0.8368, 0.5724, 0.6234], ["O", 0.8933, 0.2207, 0.6694], ["O", 0.9984, 0.4978, 0.6906], ["O", 0.8106, 0.6281, 0.7424], ["O", 0.3162, 0.4309, 0.5349], ["O", 0.0132, 0.0736, 0.6268], ["Zr", 0.7866, 0.5603, 0.5345], ["O", 0.1646, 0.7084, 0.6228], ["Y", 0.2669, 0.8225, 0.3523], ["O", 0.3149, 0.0073, 0.7269], ["O", 0.0904, 0.4234, 0.6049], ["Zr", 0.141, 0.9354, 0.7937], ["O", 0.6323, 0.5917, 0.5198], ["Y", 0.7064, 0.2265, 0.4862], ["O", 0.9176, 0.9929, 0.4229], ["Y", 0.4883, 0.8992, 0.5521], ["O", 0.6295, 0.1947, 0.8815], ["O", 0.6779, 0.6726, 0.3279], ["Zr", 0.23, 0.0536, 0.6648], ["O", 0.3063, 0.0693, 0.8322], ["Y", 0.645, 0.3113, 0.3126], ["O", 0.5067, 0.0969, 0.524], ["O", 0.8544, 0.1479, 0.7784], ["Zr", 0.615, 0.0115, 0.3564], ["O", 0.2031, 0.2985, 0.8775], ["O", 0.8063, 0.5157, 0.3523], ["O", 0.1686, 0.2206, 0.3781], ["Y", 0.3267, 0.4201, 0.7411], ["O", 0.5186, 0.3365, 0.3695], ["Zr", 0.846, 0.302, 0.7349], ["O", 0.6807, 0.3563, 0.5595], ["Zr", 0.4602, 0.7694, 0.7979], ["O", 0.2774, 0.6105, 0.7347], ["O", 0.7173, 0.3185, 0.677], ["O", 0.4919, 0.4018, 0.6086], ["O", 0.7684, 0.4658, 0.4601], ["Y", 0.9717, 0.2119, 0.3892], ["Y", 0.3312, 0.5883, 0.4515], ["Y", 0.7144, 0.8447, 0.4784], ["O", 0.9139, 0.4404, 0.7958], ["O", 0.0551, 0.9273, 0.7179], ["O", 0.4495, 0.2742, 0.2665], ["Y", 0.1504, 0.5261, 0.296], ["O", 0.9541, 0.5172, 0.5437], ["O", 0.6962, 0.2023, 0.3887], ["O", 0.5481, 0.6749, 0.7543], ["O", 0.8399, 0.9028, 0.5526], ["Zr", 0.0359, 0.9684, 0.5598], ["O", 0.8121, 0.0509, 0.3338], ["O", 0.9415, 0.7917, 0.832], ["O", 0.6273, 0.8442, 0.3907], ["O", 0.1027, 0.6882, 0.2921], ["Zr", 0.1303, 0.5657, 0.7947], ["Y", 0.8303, 0.0782, 0.5883], ["Y", 0.4818, 0.6767, 0.3275], ["O", 0.051, 0.2036, 0.5319], ["O", 0.622, 0.9743, 0.6304], ["O", 0.9878, 0.397, 0.3466], ["O", 0.154, 0.3863, 0.448], ["Zr", 0.027, 0.2098, 0.8391], ["O", 0.4516, 0.9698, 0.4113], ["O", 0.1055, 0.73, 0.7698], ["O", 0.916, 0.3359, 0.4532], ["Zr", 0.9269, 0.4939, 0.405], ["O", 0.0353, 0.5953, 0.8704], ["O", 0.6895, 0.016, 0.5108], ["H", 0.7558, 0.4521, 0.2099], ["H", 0.5495, 0.048, 0.2564], ["H", 0.9179, 0.9347, 0.2446], ["H", 0.4347, 0.2614, 0.2273], ["H", 0.095, 0.6668, 0.8948], ["H", 0.4113, 0.9739, 0.8415], ["H", 0.6986, 0.2708, 0.9016], ["H", 0.2555, 0.3236, 0.9111]]}, "structure_after_r2scan": {"lattice_angstrom": [[11.424, 0.0, 0.0], [-5.712, 9.894, 0.0], [0.0, 0.0, 24.195]], "sites_fractional": [["W", 0.1672, 0.6977, 0.0621], ["Se", 0.8345, 0.3644, 0.9917], ["Se", 0.8333, 0.3624, 0.1294], ["W", 0.3332, 0.0303, 0.0617], ["Se", 0.0005, 0.6989, 0.9933], ["Se", 0.9987, 0.6974, 0.1308], ["W", 0.1685, 0.1976, 0.0624], ["Se", 0.8341, 0.8648, 0.9914], ["Se", 0.8324, 0.8652, 0.1297], ["W", 0.3341, 0.5314, 0.0619], ["Se", 0.0045, 0.1988, 0.9929], ["Se", 0.9999, 0.1969, 0.1305], ["W", 0.4997, 0.8639, 0.0611], ["Se", 0.168, 0.5317, 0.9925], ["Se", 0.1669, 0.5305, 0.1311], ["W", 0.5006, 0.3646, 0.0613], ["Se", 0.1671, 0.0311, 0.9925], ["Se", 0.167, 0.03, 0.1312], ["W", 0.6671, 0.6983, 0.0607], ["Se", 0.334, 0.3647, 0.9929], ["Se", 0.3352, 0.3651, 0.131], ["W", 0.8338, 0.0312, 0.0605], ["Se", 0.4994, 0.6971, 0.9919], ["Se", 0.5014, 0.6987, 0.1305], ["W", 0.6669, 0.1968, 0.0604], ["Se", 0.3324, 0.8638, 0.9922], ["Se", 0.3344, 0.8646, 0.1309], ["W", 0.8331, 0.5304, 0.0611], ["Se", 0.4986, 0.1971, 0.9925], ["Se", 0.5017, 0.1976, 0.13], ["W", 0.9997, 0.8651, 0.0616], ["Se", 0.667, 0.5309, 0.9918], ["Se", 0.6664, 0.532, 0.1297], ["W", 0.0013, 0.3645, 0.0612], ["Se", 0.6659, 0.0295, 0.9916], ["Se", 0.667, 0.0309, 0.1299], ["O", 0.4837, 0.8632, 0.7277], ["O", 0.4654, 0.9391, 0.8382], ["O", 0.0269, 0.0468, 0.8073], ["O", 0.0478, 0.6744, 0.428], ["O", 0.9766, 0.8316, 0.3519], ["O", 0.4037, 0.2233, 0.4857], ["O", 0.3212, 0.4671, 0.6625], ["Y", 0.6406, 0.4739, 0.6815], ["Y", 0.9706, 0.0722, 0.7158], ["O", 0.659, 0.4459, 0.8458], ["Zr", 0.0161, 0.8435, 0.4334], ["O", 0.3239, 0.4897, 0.288], ["O", 0.4883, 0.3582, 0.7475], ["O", 0.8521, 0.2595, 0.5612], ["Zr", 0.3501, 0.0247, 0.4626], ["O", 0.7721, 0.885, 0.7131], ["Y", 0.5, 0.2297, 0.8135], ["Y", 0.537, 0.0648, 0.6953], ["O", 0.1409, 0.0065, 0.4887], ["O", 0.0619, 0.3512, 0.7786], ["O", 0.6155, 0.6461, 0.6449], ["Zr", 0.88, 0.3964, 0.6211], ["O", 0.444, 0.5192, 0.3982], ["O", 0.4651, 0.8534, 0.3102], ["Zr", 0.4661, 0.2301, 0.5677], ["O", 0.4276, 0.0963, 0.6309], ["O", 0.8046, 0.7327, 0.4341], ["O", 0.2807, 0.6404, 0.3722], ["O", 0.9732, 0.7535, 0.525], ["Y", 0.2173, 0.2335, 0.4734], ["Zr", 0.8418, 0.5697, 0.824], ["Y", 0.7526, 0.7822, 0.7891], ["O", 0.6398, 0.8658, 0.8337], ["Y", 0.9998, 0.7085, 0.6871], ["Y", 0.3495, 0.3337, 0.3341], ["Y", 0.6434, 0.5283, 0.4082], ["O", 0.2757, 0.6419, 0.845], ["O", 0.7717, 0.4674, 0.248], ["O", 0.2905, 0.8637, 0.5145], ["Zr", 0.483, 0.5678, 0.5773], ["O", 0.8617, 0.1543, 0.8848], ["Zr", 0.1239, 0.7083, 0.5466], ["Y", 0.8995, 0.6714, 0.2894], ["O", 0.2072, 0.2079, 0.7025], ["O", 0.6119, 0.1096, 0.2836], ["O", 0.1073, 0.8818, 0.6221], ["Zr", 0.0547, 0.3856, 0.5206], ["Zr", 0.2221, 0.5759, 0.659], ["O", 0.5008, 0.7206, 0.5148], ["Zr", 0.5832, 0.7897, 0.679], ["O", 0.2158, 0.9458, 0.4003], ["O", 0.2509, 0.1396, 0.5858], ["Zr", 0.8177, 0.8697, 0.3531], ["O", 0.6497, 0.1694, 0.7734], ["O", 0.416, 0.7039, 0.6197], ["O", 0.858, 0.845, 0.2631], ["Y", 0.1909, 0.2844, 0.6139], ["Zr", 0.688, 0.0661, 0.839], ["O", 0.1945, 0.5925, 0.5146], ["O", 0.8377, 0.5658, 0.6265], ["O", 0.8968, 0.2106, 0.6718], ["O", 0.0041, 0.4967, 0.6945], ["O", 0.7999, 0.6214, 0.7451], ["O", 0.3134, 0.4244, 0.539], ["O", 0.0107, 0.0637, 0.6294], ["Zr", 0.7888, 0.5537, 0.5369], ["O", 0.166, 0.7023, 0.6267], ["Y", 0.2747, 0.8231, 0.3517], ["O", 0.343, 0.0352, 0.7338], ["O", 0.0914, 0.4191, 0.6086], ["Zr", 0.1216, 0.9223, 0.802], ["O", 0.633, 0.5839, 0.5231], ["Y", 0.7084, 0.2207, 0.4891], ["O", 0.9177, 0.9872, 0.4248], ["Y", 0.4901, 0.8935, 0.5542], ["O", 0.6222, 0.1855, 0.8812], ["O", 0.6811, 0.6676, 0.3305], ["Zr", 0.2401, 0.0533, 0.671], ["O", 0.2864, 0.0492, 0.8414], ["Y", 0.6441, 0.3063, 0.313], ["O", 0.507, 0.0902, 0.5251], ["O", 0.846, 0.1225, 0.7807], ["Zr", 0.6208, 0.0093, 0.3576], ["O", 0.2353, 0.3269, 0.8406], ["O", 0.805, 0.5069, 0.3535], ["O", 0.1697, 0.2161, 0.3811], ["Y", 0.3319, 0.4126, 0.7478], ["O", 0.5204, 0.3309, 0.3712], ["Zr", 0.8553, 0.2913, 0.7389], ["O", 0.6796, 0.3506, 0.5626], ["Zr", 0.4394, 0.7584, 0.7995], ["O", 0.2708, 0.6023, 0.7416], ["O", 0.7231, 0.31, 0.6802], ["O", 0.4865, 0.3918, 0.6114], ["O", 0.7677, 0.4572, 0.4628], ["Y", 0.9722, 0.2058, 0.3917], ["Y", 0.333, 0.5845, 0.4534], ["Y", 0.7165, 0.84, 0.4801], ["O", 0.8916, 0.4371, 0.7946], ["O", 0.0628, 0.9245, 0.7222], ["O", 0.4443, 0.2631, 0.2688], ["Y", 0.1543, 0.5229, 0.3002], ["O", 0.9559, 0.5116, 0.547], ["O", 0.7044, 0.1995, 0.3899], ["O", 0.5324, 0.6604, 0.7587], ["O", 0.846, 0.8978, 0.553], ["Zr", 0.0411, 0.9613, 0.5638], ["O", 0.8164, 0.0461, 0.3344], ["O", 0.9229, 0.778, 0.8368], ["O", 0.6302, 0.841, 0.3925], ["O", 0.1052, 0.6837, 0.2941], ["Zr", 0.1119, 0.5603, 0.7961], ["Y", 0.834, 0.0723, 0.5888], ["Y", 0.4858, 0.6729, 0.3297], ["O", 0.0519, 0.1992, 0.5355], ["O", 0.625, 0.9633, 0.6321], ["O", 0.9914, 0.3921, 0.3495], ["O", 0.1567, 0.383, 0.4507], ["Zr", 0.0197, 0.2047, 0.837], ["O", 0.456, 0.9701, 0.4111], ["O", 0.1007, 0.7296, 0.7729], ["O", 0.9179, 0.3282, 0.4563], ["Zr", 0.9238, 0.4834, 0.4072], ["O", 0.0119, 0.5799, 0.872], ["O", 0.6914, 0.0111, 0.5127], ["H", 0.7434, 0.4513, 0.2101], ["H", 0.552, 0.0377, 0.2592], ["H", 0.9227, 0.929, 0.2461], ["H", 0.4274, 0.2481, 0.2298], ["H", 0.0726, 0.6545, 0.8952], ["H", 0.3969, 0.9656, 0.8448], ["H", 0.6954, 0.2709, 0.8942], ["H", 0.2903, 0.3388, 0.8726]]}, "definitions": "The barrier for holes is the channel's valence edge less the insulator's, and that for electrons is the insulator's conduction edge less the channel's. By our own rule, the glass's valence edge passes over one filled level for every 20 anions, which in oxides usually puts it 0.2 to 0.7 eV under the highest, and with nitrogen can put it further. Its conduction edge passes over up to as many empty levels that are spread over fewer than ten atoms.", "run_times": ["r²SCAN and HSE06 on the channel in our DFT code, 2 runs (3 to 12 atoms): 24 to 45 s each on 16 vCPUs (AMD EPYC, Intel Xeon).", "melt, quench and vibrations of the glass with PET-MAD, 6 runs (99 atoms): 1,968 to 2,516 s each on 4 vCPUs (AMD EPYC).", "r²SCAN relaxation of the glass in our DFT code, 6 runs (99 atoms): 97 to 996 s each on 16 vCPUs (AMD EPYC, Intel Xeon).", "levels of the glass in our DFT code, once with HSE06 and twice with dielectric-dependent PBE0, 6 runs (99 atoms): 216 to 471 s each on 16 vCPUs (AMD EPYC, Intel Xeon).", "melt and quench of the film with PET-MAD, 16 runs (133 atoms): 1,495 to 4,224 s each on 4 vCPUs (AMD EPYC).", "relaxation of the sheet on the film with PET-MAD and D3, 16 runs (169 atoms): 485 to 996 s each on 4 vCPUs (AMD EPYC).", "r²SCAN+rVV10 relaxation of the stack in our DFT code, 16 runs (169 atoms): 69 to 184 s each on 16 vCPUs (AMD EPYC, Intel Xeon)."]}